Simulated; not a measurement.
{"formula": "Sc3CoRu2Sn3", "space_group": "P-62m", "property": "Bader charges", "method": {"name": "r²SCAN, with Bader's analysis of the density", "program": "our DFT code", "known_error": "In our tests on over 100 crystals, our DFT code's and VASP's mean charges of an element differed by 0.01 e in the median, and by about 0.3 e at most, in perchlorates, where our DFT code's match a calculation with all the electrons."}, "notes": ["A Bader charge is not an oxidation state: in a salt it's usually smaller, and in an alloy it also counts how the atoms share the space.", "Our own script averages the atoms' charges, and gives any maximum of the density on a bond between two like atoms of a non-metal or metalloid to those atoms.", "Electrons between the atoms, as in an electride, count as an atom's unless the density has a maximum there.", "The values leave out spin–orbit coupling.", "The remaining notes are on the crystal's structure and ground state.", "r²SCAN puts the magnetic metals Cr, Fe and Co too low in energy beside many of their compounds, so one that has been made can seem unstable, most of all where that element is among its competing phases.", "r²SCAN can give a metal moments that are too large, or that the real one lacks, and can choose the wrong order."], "structure": {"cell": {"a": 7.478, "c": 3.363}, "sites": [["Sc", "3f", 0.3932, 0, 0], ["Co", "1a", 0, 0, 0], ["Ru", "2d", "1/3", "2/3", 0.5], ["Sn", "3g", 0.7309, 0, 0.5]], "relaxed_in": "r²SCAN", "starting_structure": "a calculated one from the Alexandria database"}, "values": {"mean_charges_e": {"Sc": 1.53, "Co": -0.77, "Ru": -1.49, "Sn": -0.28}, "mean_basin_volumes_Å3": {"Sc": 10.9, "Co": 15.8, "Ru": 24.0, "Sn": 22.1}}, "ground_state": {"method": "r²SCAN", "program": "our DFT code", "energy_above_hull_meV_per_atom": 70, "magnetic_order": "ferromagnetic"}, "run_times": {"this_property": ["Our DFT code, r²SCAN single point with Bader charges (9 atoms, 720 k-points, spin-polarised): 2.6 min on 4 vCPUs (AMD EPYC)."]}}